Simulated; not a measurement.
{"formula": "SrZn6Al4", "space_group": "P-6m2", "property": "plasma frequency and Fermi velocity", "method": {"name": "r²SCAN", "program": "The DFT code and BoltzTraP2 26.3.1", "known_error": "In our tests on 28 metals, its plasma frequencies missed the measured ones by 13% in the median and were mostly too high, most of all in the magnets Fe and FeSn, at 1.7 and 2.6 times the measured."}, "notes": ["BoltzTraP2 interpolated the bands from 3937 irreducible k-points. The sums over the Fermi surface are at 300 K, without spin–orbit coupling. The plasma frequency is Drude's, unscreened. All electrons are taken to have one mean free path λ, which isn't calculated. Correlations that make electrons heavier are left out."], "values": {"plasma_frequency_eV": 5.07, "rms_fermi_velocity_1e5_m_per_s": 8.03, "resistivity_times_mean_free_path_1e-16_ohm_m2": 16.4, "lowest_plasma_frequency_eV": 4.67, "highest_plasma_frequency_eV": 5.8, "resistivity_times_mean_free_path_along_best_axis_1e-16_ohm_m2": 12.7, "resistivity_times_mean_free_path_along_worst_axis_1e-16_ohm_m2": 19.3}, "structure": {"cell": {"a": 7.302, "c": 4.276}, "sites": [["Sr", "1a", 0, 0, 0], ["Zn", "3j", 0.537, 0.463, 0], ["Zn", "3k", 0.2058, 0.7942, 0.5], ["Al", "1c", "1/3", "2/3", 0], ["Al", "3k", 0.7938, 0.2062, 0.5]], "relaxed_in": "r²SCAN", "starting_structure": "a calculated one from the Alexandria database"}, "ground_state": {"method": "r²SCAN", "program": "dft", "energy_above_hull_meV_per_atom": 121, "magnetic_order": "none"}, "notes_on_the_results": {"notes": ["The plasma frequency is 4.67 eV in the ab plane and 5.80 along c, with a root mean square of 5.07. On their own k-mesh, these sums have 0.27 states per eV and atom at the Fermi level.", "The resistivity times λ is 19.3 × 10⁻¹⁶ Ω m² in the ab plane and 12.7 along c, with a harmonic mean of 16.4."]}, "run_times": {"this_property": ["r²SCAN single point with band energies (11 atoms, 324 k-points, bands at 48 k-points): 33 s on 4 vCPUs (Intel Xeon).", "r²SCAN single point with band energies, 14 runs (11 atoms, 324 k-points): from 10 s (bands at 96 k-points) to 40 s (bands at 984 k-points) on 16 vCPUs, summing to 5.8 min.", "BoltzTraP2, band interpolation and Boltzmann transport, 5 runs (11 atoms): from 17 s (7 bands, 48 irreducible k-points) to 32 s (8 bands, 1,430 irreducible k-points) on 4 vCPUs (Intel Xeon), summing to 1.8 min.", "BoltzTraP2, band interpolation and Boltzmann transport (11 atoms, 8 bands, 3,937 irreducible k-points): 1.7 min on 32 vCPUs (AMD EPYC).", "Together these used 2.6 vCPU-hours."]}}